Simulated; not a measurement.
{"formula": "C12H10I3N2Sb", "space_group": "P-1", "property": "refractive index and optical absorption", "method": {"name": "r²SCAN+rVV10 by independent particles, moved to HSE06's gap, without excitons, local fields, phonons or spin–orbit coupling", "program": "dft", "known_error": "In our tests on 54 crystals with direct gaps over 1.2 eV, it missed the refractive index measured below the gap by 3% on average, while Abbe numbers were about a quarter too high, and absorption near the edge was often only half the measured."}, "notes": ["Local fields would lower the index and the absorption most for light polarised perpendicular to its chains. If p, d or f levels of Sb and I form a band edge, spin–orbit coupling mixes them, which can brighten a weak or forbidden transition, though not one that parity forbids, and can shrink the spread between polarisations.", "The onsets share the error of HSE06's gap. In our tests on 150 semiconductors to which it gave 1 to 4 eV, HSE06 missed the measured gap by 0.3 eV on average, and was up to about 1 eV too narrow in ionic ones.", "Coordinates of k are in the reciprocal axes of the conventional cell.", "The remaining notes are on the crystal's structure and ground state.", "The gap in r²SCAN+rVV10 is typically 20 to 30% too narrow, by our tests.", "With spin–orbit coupling a gap in r²SCAN+rVV10 is usually too narrow, so it needn't be nearer the real one than the gap without."], "caution": "Some of these results are doubtful; see the notes after them.", "structure": {"cell": {"a": 8.898, "b": 9.587, "c": 10.65, "alpha": 67.35, "beta": 85.68, "gamma": 78.68}, "sites": [["N", "2i", 0.1113, 0.0924, 0.2318], ["N", "2i", 0.2176, 0.2657, 0.778], ["H", "2i", 0.0737, 0.7618, 0.7296], ["H", "2i", 0.0804, 0.4257, 0.2733], ["H", "2i", 0.0655, 0.3234, 0.914], ["H", "2i", 0.2092, 0.5112, 0.9351], ["H", "2i", 0.3094, 0.9591, 0.1961], ["H", "2i", 0.3197, 0.4918, 0.2762], ["H", "2i", 0.3818, 0.2227, 0.6434], ["H", "2i", 0.413, 0.659, 0.8565], ["H", "2i", 0.4782, 0.1379, 0.1881], ["H", "2i", 0.4599, 0.5995, 0.3449], ["C", "2i", 0.0485, 0.2216, 0.2508], ["C", "2i", 0.1349, 0.3263, 0.2511], ["C", "2i", 0.1713, 0.3448, 0.8581], ["C", "2i", 0.2518, 0.449, 0.8697], ["C", "2i", 0.2631, 0.0656, 0.2098], ["C", "2i", 0.293, 0.3007, 0.228], ["C", "2i", 0.3484, 0.2876, 0.7081], ["C", "2i", 0.3565, 0.1666, 0.2051], ["C", "2i", 0.3814, 0.4095, 0.2346], ["C", "2i", 0.3886, 0.4728, 0.7974], ["C", "2i", 0.4364, 0.3878, 0.7154], ["C", "2i", 0.4731, 0.5829, 0.8079], ["Sb", "2i", 0.0421, 0.0901, 0.7685], ["I", "2i", 0.1428, 0.6692, 0.4487], ["I", "2i", 0.2176, 0.8168, 0.0159], ["I", "2i", 0.2532, -0.0014, 0.591]], "relaxed_in": "r²SCAN+rVV10", "starting_structure": "a measured one from the Crystallography Open Database"}, "values": {"refractive_index_at_long_wavelengths": 2.13, "electronic_permittivity": 4.52, "refractive_index_at_589_nm": 2.33, "refractive_index_at_589_nm_by_polarisation": {"at 18° from c": 2.22, "at 16° from b": 2.28, "at 11° from a": 2.47}, "birefringence_at_long_wavelengths": 0.205, "birefringence_at_589_nm": 0.245, "abbe_number": null, "onset_of_direct_absorption_at_1_per_μm_eV": 2.35, "onset_above_band_gap_eV": 0.06, "onset_of_direct_absorption_at_10_per_μm_eV": 3.18, "direct_absorption_at_589_nm_per_μm": 0, "efficiency_of_an_ideal_solar_cell_0.5_μm_thick_by_direct_absorption_percent": 12.6}, "ground_state": {"method": "r²SCAN+rVV10", "program": "dft", "energy_above_hull_meV_per_atom": 219, "magnetic_order": "none"}, "notes_on_the_results": {"notes": ["Every transition is moved up by 0.58 eV, which makes the least direct gap 2.34 eV, as in HSE06. The band gap in HSE06 is 2.29 eV, and without phonons nothing is absorbed between the two.", "The transition across r²SCAN+rVV10's least direct gap, at the zone-boundary point k = (0, 0.5, 0.5), is weak: its Kane energy 2|p|²/m is 0.11 eV, as a mean over polarisations. The first transition at that point whose mean Kane energy is 1 eV or more lies 0.99 eV higher.", "Some polarisation reaches 1 per μm at 2.34 eV, and at 2.70 eV all of them do, a spread of 0.36 eV. The first polarisation lies at 40° from c and the last at 39° from a, 82° apart. In between, the strongest absorption falls back to 0.57 per μm, at 2.58 eV.", "Up to 9 eV, the mean ε₂, smoothed by 0.1 eV, has 5 peaks, of which the lowest in energy and the most prominent are 0.44 at 2.7 eV, 6.4 at 3.8 eV, 5.1 at 4.8 eV and 4.3 at 6.7 eV.", "The mean index rises by 0.1280 from 656 to 486 nm, for an Abbe number of 10.4, which doesn't count, since the crystal absorbs at or near those wavelengths.", "Sunlight (AM1.5G) offers 9.1 mA/cm² above the band gap of 2.29 eV, of which a film 500 nm thick on a mirror, with no reflection at its front, absorbs 6.9 by direct transitions. With only the radiative loss of a perfect absorber with that gap, a film's efficiency would be 12.6%.", "Spin–orbit coupling, which is left out, narrows the least direct gap by 0.12 eV, and may move the onsets by as much.", "The remaining notes are on the crystal's structure and ground state.", "The ground state's band edges weren't searched for again with spin–orbit coupling, so its gap with that may be too wide."]}, "run_times": {"this_property": ["HSE06 single point with band energies (56 atoms, 12 k-points, bands at 9 k-points): 47 s on 32 vCPUs (AMD EPYC).", "r²SCAN+rVV10 single point with independent-particle optics (56 atoms, 24 k-points, 306 bands, k·p interpolation between the k-points): 60 s on 16 vCPUs (AMD EPYC).", "r²SCAN+rVV10 single point with independent-particle optics (56 atoms, 24 k-points, 1 k-point for the optics, 80 empty bands): 47 s on 16 vCPUs (AMD EPYC).", "Together these used 54 vCPU-minutes."]}}